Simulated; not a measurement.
{"formula": "Li3Pd4Ge", "space_group": "I4/mmm", "property": "electric field gradients and quadrupole couplings", "method": {"name": "r²SCAN", "program": "our DFT code", "known_error": "In our tests on 74 crystals, 83 quadrupole couplings of various elements lay typically 10% from the measured ones, and within 25% four times in five, though small ones can be far off."}, "notes": ["The gradients are for atoms at rest. Vzz is the tensor's principal value of largest size. A coupling is the size of eQVzz/h, for the isotope's tabulated quadrupole moment Q (Stone, IAEA, INDC(NDS)-0833, 2021). A site's number counts its element's sites in the structure's order.", "The gradient at Pd is what is left of large parts that cancel. In our repeats of gradients over 0.3 × 10²¹ V/m² that passed our other checks, our DFT code's and VASP's sizes differed by over a quarter at 3 of 36 sites of Pd and 12 of 55 of Pt."], "caution": "Some of these results are doubtful; see the notes after them.", "structure": {"cell": {"a": 4.231, "c": 11.767}, "sites": [["Li", "2a", 0, 0, 0], ["Li", "4e", 0, 0, 0.2475], ["Pd", "8g", 0, 0.5, 0.1246], ["Ge", "2b", 0, 0, 0.5]], "relaxed_in": "r²SCAN", "starting_structure": "a calculated one from the Alexandria database"}, "values": {"sites": {"Li1": {"Vzz_1e21_V_per_m2": -0.03}, "Li2": {"Vzz_1e21_V_per_m2": 0.06, "asymmetry": 0.0, "Vzz_axis": "along c", "isotope": "7Li", "quadrupole_coupling_size_MHz": 0.063, "highest_NQR_line_MHz": 0.031}, "Pd": {"Vzz_1e21_V_per_m2": -1.76, "asymmetry": 0.02, "isotope": "105Pd", "quadrupole_coupling_size_MHz": 28.1, "highest_NQR_line_MHz": 8.44}, "Ge": {"Vzz_1e21_V_per_m2": 1.36, "asymmetry": 0.0, "isotope": "73Ge", "quadrupole_coupling_size_MHz": 6.47, "highest_NQR_line_MHz": 1.08}}}, "ground_state": {"method": "r²SCAN", "program": "our DFT code", "energy_above_hull_meV_per_atom": 0, "magnetic_order": "none"}, "notes_on_the_results": {"notes": ["At Pd and Ge, a coarser mesh of k-points may change the gradient by up to a quarter, or by 0.04 × 10²¹ V/m² where it is small.", "At Li1 the asymmetry comes out as 0.00, with Vzz along c, and 7Li's coupling and highest NQR line as 0.029 and 0.015 MHz. Only Vzz is given as a value, and it shows only that the gradient is near zero, since in a metal so small a one may be mostly the k-mesh's noise."]}, "run_times": {"this_property": ["Our DFT code, r²SCAN single point with electric field gradients (8 atoms, 4,000 k-points): 19 s on 16 vCPUs (Intel Xeon).", "Our DFT code, r²SCAN single point with electric field gradients (8 atoms, 1,944 k-points): 26 s on 4 vCPUs (Intel Xeon).", "Together these used 6.8 vCPU-minutes."]}}